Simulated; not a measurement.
{"property": "capture of carriers at a defect's level", "host": "β-Si₃N₄", "formula": "Si3N4", "space_group": "P6_3/m", "defect": "C on a site of N next to C on a site of Si", "symbol": "C_N–C_Si", "level": "(0/-1)", "lies_on": "site 1 of N's 2 kinds (3 Si at a mean 1.73 Å in the crystal)", "method": "Every value is calculated by DFT, and not measured, in our plane-wave PAW DFT code. Each is under its method's name: the screened hybrid HSE06; DD-r²SCAN, which is r²SCAN with a share of 1/ε∞ = 0.248 of unscreened exact exchange; the middle-range hybrid HISS; or plain r²SCAN, whose gap is too narrow. The cell has 168 sites, on r²SCAN's lattice, with one mean-value k-point and smooth cutoffs centred on 480 eV (HSE06 and HISS) and 510 eV (DD-r²SCAN and r²SCAN). Each charge's start came from a search of many sites, shapes and spins in r²SCAN and HSE06, on an earlier build. HSE06 relaxed those starts. To find two states that a downhill path joins, one charge's structure is then given the other charge and relaxed. Each method relaxed both states at those spins, and followed each along the line through the minima, with closed shells kept unpolarised. Lower electronic states were searched for at both minima's structures, and not at the other points. The points take a looser SCF tolerance than the default, which moved a test's energy by under 0.2 meV. Where the carrier leaves its orbital on the defect, the difference of the two curves is extended as a straight line. Levels have Kumagai and Oba's correction (Phys. Rev. B 89, 195205), and count from that method's own band edges. The ions beyond the cell are added, as a second vibration that a point charge displaces, to the relaxation energies, Huang–Rhys factors, light, barriers and cross-sections. Cross-sections follow Alkauskas, Yan and Van de Walle (Phys. Rev. B 90, 075202), on each method's anharmonic curves. All take HSE06's electron–phonon coupling with the bands within 26 meV of the edge, uncorrected for the cell's charge, and a point charge's Sommerfeld factor at HSE06's harmonic mean mass. That analysis is by our own code. There is no spin–orbit coupling, dispersion term, vibrational entropy or narrowing of the gap by vibrations.", "lab_check": {"result": "This kind missed most of the marks that were set before it was compared with measurements. Only its levels passed. The figures are HSE06's, mostly for Si, Ge and GaN, and no gate oxide or silicon nitride was checked.", "levels": "Passed in HSE06 and DD-r²SCAN, and missed in the other two. 55 of 57 were found, and missed by 0.13 eV on average (10% of the gap), and by up to 0.67. DD-r²SCAN's missed by 0.13, HISS's by 0.18 and r²SCAN's by 0.28. Differences within a host missed by 0.14 eV, which is 90% of their mean size, though those over 0.2 eV had the right sign in 93% of pairs. The only three in oxides (Ga₂O₃ and ZnO) were all about 0.4 eV too shallow (34 to 71% of their depth). HSE06's gaps of GaN and AlN are 8% too narrow, and the other hybrids' 5 to 16% too wide. Oxides' gaps may be further off.", "relaxation_energies": "Missed. 20 were too large by 0.17 eV on average (53% of the measured mean), as an offset and not a factor, and the other hybrids' were larger still. In GaN about 0.07 eV of that comes from how the measured ones are defined. Changes within a host were good to 28%, and those over 0.1 eV had the right sign in 96% of pairs. Ten phonon energies were 37% too low, largely as they leave out the ions beyond the cell.", "light": "Missed. All 16 energies were too low, by 0.45 eV on average (17%; DD-r²SCAN's missed by 12% and HISS's by 11%) and by up to 1.3 in ZnO, though changes over 0.2 eV within a host all had the right sign. Ten widths in GaN were within 11% on average, but their order was unreliable.", "cross_sections": "Missed badly. 30 of 44 got a value. The 16 that release under three times their relaxation energy were off by a median factor of 10, and by up to 10⁵. The other 14 were off by a median factor of about 6,000, and by up to 10¹⁰ or more, nearly all too low, as were all 7 at attractive centres.", "barriers": "Missed. The cross-sections' own had a value for only 11, which missed by 0.02 eV on average, or as much as their size. Of the 16 classical barriers on the curves, 8 were under 0.1 eV, and the rest were 0.12 to 2.3 eV. So a high barrier or a small cross-section here doesn't show that the real capture is slow."}, "known_error": "A random sample, of 69 levels of 25 defects, was repeated in HSE06 in a cell about twice as large, at one k-point. In gaps over 2 eV the levels moved by 0.3% of the gap on average, the relaxation energies by 1.5% of their mean and the barriers by 5% of theirs. In narrower gaps those were 1.3%, 7% and 27%, the last mostly in a few cases. Cross-sections typically moved under twofold, but at worst by over 10⁵ (in Ge). By the later, fuller set of those repeats, about one in nine distances between the minima, and one in seven Huang–Rhys factors, moved by 10% or more. Searching 26 crossings in all coordinates changed their barriers by about 20% of their mean, and lowered 5 by over 0.1 eV. In a small cell, VASP's HSE06 repeated 172 sums of the two relaxation energies to 0.3% of their mean in the wider gaps, and to 0.5% in the narrower. In one more it ended in another electronic state, and was 55% higher. A barrier that rests on an extended curve is rough. Searching 61 defects again, with three times the random moves, found a lower state at 7 of their 183 stable charges (4%).", "definitions": "Q is the mass-weighted distance along the straight line from the higher charge's minimum (x = 0) to the lower's (x = 1). A charge's relaxation energy is its energy at the other's structure above its own minimum. Its phonon energy is from the cell's curvature along Q about that minimum, and its Huang–Rhys factor counts the phonons in its relaxation. A barrier on the curves is the least classical energy at which the two states meet, with the carrier at its band's edge. Tunnelling or a crossing off the line can make a real activation energy far lower, and a repulsive centre's field adds to it. Marcus's is (released − λ)²/4λ, for the mean relaxation energy λ, where the two are within twofold. A capture is inverted if it releases more than the final charge's relaxation energy. Light's energies are vertical ones, between the level and that band's edge. They're given where they lie in the gap and both charges keep the carrier on the defect, and don't show that it glows. A width is at half height, for a Gaussian. It takes one vibration along the line for all those in the cell, and so is narrower than they would give wherever soft and stiff ones both take part. A cross-section is for direct capture by many phonons alone, into one final structure, and is the coefficient over √(3kT/m), with the density-of-states mass. It leaves out capture through excited or hydrogen-like states, other vibrations, Auger capture and light, so a real one can be far larger. The carrier is taken to be in its band, though many oxides trap holes by themselves. A host's atom between the sites, with an empty site beside it, has sometimes just swung aside by about 1 Å, with its bonds whole. A small v is a vacancy.", "notes_with_values_in_HSE06_unless_they_name_another_method": ["Some of these results are doubtful; see the notes after them."], "band_gap_eV": {"HSE06": 5.77, "DD-r²SCAN": 6.95, "HISS": 6.62, "r²SCAN": 4.99}, "level_above_valence_band_eV": {"HSE06": 2.72, "DD-r²SCAN": 3.4, "HISS": 3.36, "r²SCAN": 2.14}, "distance_between_the_minima_u½Å": {"HSE06": 0.96, "DD-r²SCAN": 0.96, "HISS": 0.96, "r²SCAN": 0.95}, "longest_move_of_an_atom_Å": {"HSE06": 0.1, "DD-r²SCAN": 0.09, "HISS": 0.09, "r²SCAN": 0.1}, "part_of_each_relaxation_energy_from_ions_beyond_the_cell_eV": 0.21, "states": [{"charge": 0, "net_spin_μB": 1, "structure_in_HSE06": "One C lies on a 3-fold site of N, with 1 C at 1.55 Å and 2 Si at 1.86 Å. One C lies on a 4-fold site of Si, with 3 N at 1.53 to 1.54 Å and 1 C at 1.55 Å. Those two atoms are 1.55 Å apart.", "relaxation_energy_eV": {"HSE06": 0.81, "DD-r²SCAN": 0.85, "HISS": 0.86, "r²SCAN": 0.79}, "phonon_energy_meV": {"HSE06": 73, "DD-r²SCAN": 75, "HISS": 76, "r²SCAN": 73}, "Huang_Rhys_factor": {"HSE06": 9.8, "DD-r²SCAN": 10.0, "HISS": 10.0, "r²SCAN": 9.6}}, {"charge": -1, "net_spin_μB": 0, "structure_in_HSE06": "One C lies on a 3-fold site of N, with 1 C at 1.49 Å and 2 Si at 1.77 to 1.78 Å. One C lies on a 4-fold site of Si, with 1 C at 1.49 Å and 3 N at 1.55 to 1.58 Å. Those two atoms are 1.49 Å apart.", "relaxation_energy_eV": {"HSE06": 0.83, "DD-r²SCAN": 0.88, "HISS": 0.88, "r²SCAN": 0.83}, "phonon_energy_meV": {"HSE06": 77, "DD-r²SCAN": 80, "HISS": 80, "r²SCAN": 77}, "Huang_Rhys_factor": {"HSE06": 9.7, "DD-r²SCAN": 10.0, "HISS": 10.0, "r²SCAN": 9.6}}], "electron_capture": {"reaction": "C_N–C_Si(0) + e⁻ → C_N–C_Si(-1)", "centre": "neutral", "energy_released_eV": {"HSE06": 3.05, "DD-r²SCAN": 3.55, "HISS": 3.27, "r²SCAN": 2.85}, "Marcus's_barrier_eV": {"HSE06": 1.52, "DD-r²SCAN": 2.09, "HISS": 1.64, "r²SCAN": 1.28}, "emitted_light_eV": {"HSE06": 2.22, "DD-r²SCAN": 2.68, "HISS": 2.38, "r²SCAN": 2.02}, "its_width_at_0_K_eV": {"HSE06": 0.64, "DD-r²SCAN": 0.66, "HISS": 0.66, "r²SCAN": 0.64}, "absorbed_light_that_frees_the_carrier_eV": {"HSE06": 3.86, "DD-r²SCAN": 4.41, "HISS": 4.13, "r²SCAN": 3.64}, "doubts_on_the_cross_section": "In HSE06 the capture releases over three times its relaxation energy, where one vibration gives far too little, and other routes usually take over. The coupling along the line is very weak, as it is where symmetry forbids it, so other vibrations, or a band just past the edge, may carry the capture.", "direct_multiphonon_cross_section_at_300_K_cm²": {"HSE06": "under 1e-24", "DD-r²SCAN": "under 1e-24", "HISS": "under 1e-24", "r²SCAN": "under 1e-24"}, "in_HSE06": {"coupling_eV_per_u½Å": 0.0005, "coupling_taken_at": "C_N–C_Si(-1)", "Sommerfeld_factor_at_300_K": 1.0}}, "hole_capture": {"reaction": "C_N–C_Si(-1) + h⁺ → C_N–C_Si(0)", "centre": "attractive", "energy_released_eV": {"HSE06": 2.72, "DD-r²SCAN": 3.4, "HISS": 3.36, "r²SCAN": 2.14}, "barrier_rests_on_an_extended_curve_in": "DD-r²SCAN and r²SCAN", "Marcus's_barrier_eV": {"HSE06": 1.1, "DD-r²SCAN": 1.86, "HISS": 1.77, "r²SCAN": 0.55}, "emitted_light_eV": {"HSE06": 1.91, "DD-r²SCAN": 2.54, "HISS": 2.49, "r²SCAN": 1.35}, "its_width_at_0_K_eV": {"HSE06": 0.63, "DD-r²SCAN": 0.65, "HISS": 0.66, "r²SCAN": 0.62}, "absorbed_light_that_frees_the_carrier_eV": {"HSE06": 3.55, "DD-r²SCAN": 4.27, "HISS": 4.24, "r²SCAN": 2.96}, "doubts_on_the_cross_section": "In HSE06 the capture releases over three times its relaxation energy, where one vibration gives far too little, and other routes usually take over. An attractive centre often captures much faster through its hydrogen-like states.", "direct_multiphonon_cross_section_at_300_K_cm²": {"HSE06": 4e-20, "DD-r²SCAN": 1.9e-23, "HISS": 5.9e-23, "r²SCAN": 2.2e-17}, "its_range_among_the_hybrids_in_decades": 3.3, "in_HSE06": {"coupling_eV_per_u½Å": 0.041, "coupling_taken_at": "C_N–C_Si(0)", "Sommerfeld_factor_at_300_K": 21.0, "coefficient_at_300_K_cm³_per_s": 4.6e-13, "cross_section_cm²": {"150 K": 5.2e-20, "450 K": 6.5e-20}, "its_activation_energy_near_300_K_eV": 0.01}}, "agreement_between_methods": {"the_level_lies": {"in the gap's lower half": "HSE06, DD-r²SCAN and r²SCAN", "in the gap's upper half": "HISS"}, "the_lower_barrier_on_the_curves_is": {"the hole's": "HSE06 and r²SCAN", "the electron's": "DD-r²SCAN and HISS"}, "the_electron's_capture_is": {"inverted": "HSE06, DD-r²SCAN, HISS and r²SCAN"}, "the_hole's_capture_is": {"inverted": "HSE06, DD-r²SCAN, HISS and r²SCAN"}, "range_of_λ_among_the_hybrids_as_percent_of_its_mean": 6}, "atoms_in_HSE06": {"orbital_that_takes_the_carrier": "By Löwdin's projections at x = 0.5 and one k-point, which can make like atoms differ, it has 66% on C1 (mostly p), and 1% on the half of the atoms that is furthest from the defect.", "bonds_and_near_distances_that_change_most_Å_from_0_to_-1": ["Si1–C1 1.857 → 1.771", "Si2–C1 1.863 → 1.777", "C1–C2 1.550 → 1.491", "N2–C2 1.534 → 1.578", "N1–C2 1.533 → 1.576", "Si2–N6 1.746 → 1.777"], "columns": "atom | place at x = 0, in Å from the defect's middle | move to x = 1, in Å | moments at x = 0 and 1, in μB | Bader charges likewise", "nearest_atoms": ["C1 | 0.07 0.77 0.00 | 0.01 0.00 0.00 | 0.59 0.00 | -1.47 -1.91", "C2 | -0.07 -0.77 0.00 | 0.01 0.06 0.00 | 0.03 0.00 | 0.92 0.82", "N1 | -0.81 -1.20 1.28 | -0.01 -0.01 0.02 | 0.03 0.00 | -1.88 -1.92", "N2 | -0.81 -1.20 -1.28 | -0.01 -0.01 -0.02 | 0.03 0.00 | -1.88 -1.92", "Si1 | 1.72 1.63 0.00 | -0.07 -0.04 0.00 | 0.06 0.00 | 3.12 3.10", "N4 | 0.11 1.02 -2.83 | 0.00 0.00 -0.10 | 0.05 0.00 | -2.37 -2.40", "N5 | 0.11 1.02 2.83 | 0.00 0.00 0.10 | 0.05 0.00 | -2.37 -2.40", "N6 | -1.32 2.99 1.44 | 0.00 0.00 0.00 | 0.01 0.00 | -2.39 -2.39"]}, "curves_in_HSE06": {"columns": "x | Q in u½Å | the cell's energy in eV above its own minimum, of C_N–C_Si(0) | of C_N–C_Si(-1). Brackets mark a point that the curve leaves out, as one charge's electrons are changing their state there or before it, and a dash one that wasn't obtained.", "points": ["-1.58 | -1.52 | 1.392 | 3.877", "-1.02 | -0.98 | 0.594 | 2.448", "-0.49 | -0.47 | 0.137 | 1.355", "0.00 | 0.00 | 0.000 | 0.626", "0.25 | 0.24 | 0.037 | 0.356", "0.50 | 0.48 | 0.148 | 0.160", "0.75 | 0.72 | 0.336 | 0.040", "1.00 | 0.96 | 0.601 | 0.000", "1.47 | 1.41 | 1.306 | 0.146", "1.94 | 1.86 | 2.315 | 0.609", "2.42 | 2.32 | 3.595 | 1.410", "2.91 | 2.78 | (5.057) | 2.612"]}, "host_crystal": {"primitive_cell_Å": ["0.0000 0.0000 -2.9061", "3.8027 -6.5865 0.0000", "-7.6055 0.0000 0.0000"], "supercell_matrix": [[0, 2, 1], [0, 1, -1], [-4, -1, 0]], "nearest_image_Å": 13.2, "means_over_directions_in_r²SCAN": {"optical_permittivity": 4.02, "static_permittivity": 7.75, "mean_longitudinal_optical_phonon_meV": 130}, "masses_of_one_band_and_valley_in_HSE06": {"electron": {"density_of_states": 0.71, "harmonic_mean": 0.47}, "hole": {"density_of_states": 1.0, "harmonic_mean": 0.96}}}, "notes_on_the_results": {"notes_with_values_in_HSE06_unless_they_name_another_method": ["This C_N–C_Si(-1) lies 0.49 eV above the lowest that was found at that charge, which lies on site 2 of N's 2 kinds (3 Si at a mean 1.74 Å in the crystal)."]}, "run_times": ["HSE06 relaxation and search for lower electronic states in our DFT code, 4 runs (168 atoms): 16 to 27 s each on one H100.", "HSE06 in our DFT code: both charges' relaxations, the points of both curves, and the searches for lower electronic states (168 atoms): 143 s on one H100.", "HSE06 relaxation of the perfect supercell, and band edges in the primitive cell, in our DFT code (168 atoms): 27 s on one H200.", "HSE06 electron–phonon couplings with the band edges in our DFT code (168 atoms): 112 s on one H100.", "DD-r²SCAN in our DFT code: both charges' relaxations, the points of both curves, and the searches for lower electronic states (168 atoms): 162 s on one H100.", "DD-r²SCAN relaxation of the perfect supercell, and band edges in the primitive cell, in our DFT code (168 atoms): 17 s on one H200.", "HISS in our DFT code: both charges' relaxations, the points of both curves, and the searches for lower electronic states (168 atoms): 178 s on one H100.", "HISS relaxation of the perfect supercell, and band edges in the primitive cell, in our DFT code (168 atoms): 37 s on one H200.", "r²SCAN in our DFT code: both charges' relaxations, the points of both curves, and the searches for lower electronic states (168 atoms): 506 s on 32 vCPUs (AMD EPYC 9755).", "r²SCAN relaxation of the perfect supercell, and band edges in the primitive cell, in our DFT code (168 atoms): 12 s on 32 vCPUs (AMD EPYC)."]}